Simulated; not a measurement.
{"formula": "Cs2AgInCl6", "space_group": "Fm-3m", "property": "an insulator's quasiparticle gap, as photoemission measures it", "method": {"name": "G₀W₀, starting from the crystal as relaxed in r²SCAN+rVV10", "program": "dft", "settings": {"start": "r²SCAN"}, "as_run": ["G₀W₀ from r²SCAN, by the DFT code, on the structure that r²SCAN+rVV10 relaxed in the DFT code, with the screening's full dependence on frequency and without spin–orbit coupling or phonons."], "by_quantity": ["band gap, least direct gap: G₀W₀ from r²SCAN"], "in_general": "One step of many-body perturbation theory corrects a starting functional's band edges for screened exchange and correlation. Excitons, phonons and spin–orbit coupling, which usually lower absorption edges, are left out. Started from r²SCAN it averaged 0.1 eV above 24 simple solids' measured gaps, and started from HSE06 0.3, scattering by 0.2. Those tests extrapolated the basis, where this calculation takes the DFT code's correction for it, and their errors needn't hold where compact d or f levels form a band edge. The DFT code calculates the quasiparticle levels. Our own scripts extrapolate them in k-points, apply the DFT code's correction for the incomplete basis, interpolate the corrections onto the crystal's denser bands, and for heavy atoms may estimate spin–orbit coupling from its effect in r²SCAN."}, "notes": ["G₀W₀ from r²SCAN, by the DFT code, on the structure that r²SCAN+rVV10 relaxed in the DFT code, with the screening's full dependence on frequency and without spin–orbit coupling or phonons."], "caution": "Some of these results are doubtful; see the notes after them.", "values": {"band_gap_by_G₀W₀_from_r²SCAN_in_eV": 3.36, "least_direct_gap_by_G₀W₀_from_r²SCAN_in_eV": 3.36, "excess_of_the_least_direct_gap_over_the_band_gap_by_G₀W₀_from_r²SCAN_in_eV": 0}, "structure": {"cell": {"a": 10.423}, "sites": [["Cs", "8c", 0.25, 0.25, 0.25], ["Ag", "4a", 0, 0, 0], ["In", "4b", 0.5, 0.5, 0.5], ["Cl", "24e", 0.2576, 0, 0]], "relaxed_in": "r²SCAN+rVV10", "starting_structure": "a measured one from the Crystallography Open Database"}, "notes_on_the_results": {"notes": ["Band gap by G₀W₀: 3.36 eV, direct, at Γ. Other k-points, in another valley or along a flat band, lie so near an edge in energy that whether the gap is direct is too close to tell. Taken at face value, the valence band is 0.01 eV lower at X than at Γ.", "In r²SCAN without rVV10, G₀W₀'s two edge states lie 1.56 eV apart. With bare exact exchange in place of r²SCAN's exchange and correlation they would lie 9.9 eV apart, so screening takes back 6.5 eV. The quasiparticles' weights Z are 0.77 at the top and 0.82 at the bottom.", "Convergence: 16 k-points, with the screening and the empty bands cut off at 100 eV, give an unconverged 2.86 eV between the final edge states. Extrapolating the mesh, from 8 and 16 points, changes that by −0.02 eV. The DFT code's own correction for the incomplete basis, taken from two further runs on that finer mesh, one without it and one with it and with the program's own choice of bands and screening cutoff, changes those states' separation by +0.53 eV. The numerical error is about ±0.25 eV, mostly from the basis. That error's share from the basis isn't measured for this crystal, but is taken as 40% of the correction, and at least 0.25 eV.", "G₀W₀ more than doubles r²SCAN's gap, so it depends more than usual on that start. In our tests on 14 such crystals (with an extrapolated basis), a start from HSE06 gave 0.1 to 1.3 eV more, with a median of 0.45. The compact d levels of Ag converge very slowly with the basis in GW, so where they form a band edge, the gap rests on the DFT code's correction for that basis, and may be off by a few tenths of an eV. Spin–orbit coupling changes r²SCAN's gap by under 0.02 eV."], "on_the_method": {"caveats": ["The compact d levels of Ag converge very slowly with the basis in GW, so where they form a band edge, the gap rests on the DFT code's correction for that basis, and may be off by a few tenths of an eV.", "The numerical error is about ±0.25 eV, mostly from the basis. That error's share from the basis isn't measured for this crystal, but is taken as 40% of the correction, and at least 0.25 eV.", "G₀W₀ more than doubles r²SCAN's gap, so it depends more than usual on that start. In our tests on 14 such crystals (with an extrapolated basis), a start from HSE06 gave 0.1 to 1.3 eV more, with a median of 0.45."], "uncertainty_of_the_calculation": {"band gap": "0.25 eV"}}}, "run_times": {"this_calculation": ["G₀W₀@r²SCAN quasiparticle energies with their ground state, 2 runs (10 atoms, 689 bands, 100 eV screening cutoff): 14 s (2×2×2 k-mesh) and 15 s (16 k-points) on 4 vCPUs (Intel Xeon).", "G₀W₀@r²SCAN quasiparticle energies without the basis correction, with their ground state (10 atoms, 16 k-points, 689 bands, 100 eV screening cutoff): 21 s on 4 vCPUs (AMD EPYC).", "G₀W₀@r²SCAN quasiparticle energies with the basis correction, with their ground state (10 atoms, 16 k-points, 384 bands, 101 eV screening cutoff): 19 s on 4 vCPUs (AMD EPYC).", "r²SCAN+rVV10 single point with band energies (10 atoms, 3×3×3 k-mesh, bands at 1 k-point): 13 s on 4 vCPUs (AMD EPYC).", "r²SCAN single point, 2 runs (10 atoms): 6 s (3×3×3 k-mesh) and 8 s (5×5×5 k-mesh) on 4 vCPUs (Intel Xeon).", "r²SCAN single point with band energies, 2 runs (10 atoms, 3×3×3 k-mesh): 5 s (bands at 2 k-points) and 8 s (bands at 20 k-points) on 4 vCPUs.", "r²SCAN+SOC single point with band energies (10 atoms, 3×3×3 k-mesh, with a search for the band edges over many further k-points): 10 s on 16 vCPUs (Intel Xeon).", "Together these used 9.9 vCPU-minutes."]}}